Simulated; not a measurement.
{"formula": "KLi2AsSe4", "space_group": "I-42m", "property": "electric field gradients and quadrupole couplings", "method": {"name": "r²SCAN+rVV10", "program": "dft", "known_error": "In our tests on 74 crystals, 83 quadrupole couplings of various elements lay typically 10% from the measured ones, and within 25% four times in five, though small ones can be far off."}, "notes": ["The gradients are for atoms at rest. Vzz is the tensor's principal value of largest size. A coupling is the size of eQVzz/h, for the isotope's tabulated quadrupole moment Q (Stone, IAEA, INDC(NDS)-0833, 2021).", "The remaining notes are on the crystal's structure and ground state.", "The gap in r²SCAN+rVV10 is typically 20 to 30% too narrow, by our tests."], "structure": {"cell": {"a": 6.912, "c": 8.443}, "sites": [["K", "2a", 0, 0, 0], ["Li", "4d", 0, 0.5, 0.25], ["As", "2b", 0, 0, 0.5], ["Se", "8i", 0.1954, 0.1954, 0.343]], "relaxed_in": "r²SCAN+rVV10", "starting_structure": "a calculated one from the Alexandria database"}, "values": {"sites": {"K": {"Vzz_1e21_V_per_m2": 0.17, "asymmetry": 0.0, "isotope": "39K", "quadrupole_coupling_size_MHz": 0.247, "highest_NQR_line_MHz": 0.124}, "Li": {"Vzz_1e21_V_per_m2": 0.137, "asymmetry": 0.0, "isotope": "7Li", "quadrupole_coupling_size_MHz": 0.133, "highest_NQR_line_MHz": 0.066}, "As": {"Vzz_1e21_V_per_m2": 0.074, "asymmetry": 0.0, "Vzz_axis": "along c", "isotope": "75As", "quadrupole_coupling_size_MHz": 0.56, "highest_NQR_line_MHz": 0.28}, "Se": {"Vzz_1e21_V_per_m2": 51.9, "asymmetry": 0.12}}}, "ground_state": {"method": "r²SCAN+rVV10", "program": "dft", "energy_above_hull_meV_per_atom": 0, "magnetic_order": "none"}, "notes_on_the_results": {"notes": ["By Löwdin's projections, As's p orbital along the axis of Vzz holds 0.96 electrons, and the two across it 0.95 each on average. These counts move charge from anions to cations, so they compare only between sites with like neighbours, and to about 0.03 electron. In our tests an imbalance of under 0.2 electron followed the gradient poorly."]}, "run_times": {"this_property": ["r²SCAN+rVV10 single point with electric field gradients (8 atoms, 192 k-points): 12 s on 4 vCPUs (AMD EPYC).", "r²SCAN+rVV10 single point (8 atoms, 192 k-points): 11 s on 4 vCPUs (AMD EPYC).", "Together these used 92 vCPU-seconds."]}}